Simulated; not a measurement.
{"material": "amorphous Ta₅₄Zr₄₆ oxide", "family": "optical oxide films and glasses", "design": {"base": "Ta", "second": "Zr", "second_percent": 46, "third": null, "third_percent": 0, "fourth": null, "fourth_percent": 0}, "nominal_atomic_percent": {"O": 69.42, "Ta": 16.51, "Zr": 14.07}, "method": "One cell of this glass, which learned potentials quenched from the melt and DFT then relaxed. One cell's values scatter about the glass's. Springs kept the hot anions from pairing. So fast a quench leaves more disorder than a real glass has, and the composition may really crystallise or unmix. VASP then calculated the cells in r²SCAN+rVV10 at one k-point, without spin. A learned potential proposes how the ions follow a strain or a field, and directions in which it slides are pinned. That can leave one cell's modulus a fifth too high. The moduli are Voigt's averages, an upper bound. Neighbours are counted within 1.32 times the cation's usual distance to its three nearest anions, and their means are over the cations. The mean bond length averages each kind of bond's median. The formation energy is from the elements' crystals and molecules, with no correction. The electrons' responses are plain r²SCAN's. The spectrum is of independent electrons on a finer mesh, with the empty bands raised by HSE06's shift. Tauc's line is fitted where α is 30,000 to 200,000 per cm, and no gap is given where it ends well below the cells' lowest transitions. The index is at 633 nm, from ε∞ in a finite field, with that spectrum's dispersion.", "check_against_measurements": {"summary": "Against measurements on dense films and bulk glasses of oxides and oxynitrides, this method's mean error, and its root-mean-square error in a change, were: density 1% low and 5% (45 cases); Young's modulus 18% low and 21% (29 cases); index 1% high and 3% (34 cases); dielectric constant κ 3% low and 37% (76 cases); Tauc gap 13% low and 23% (31 cases, and 1 with no value). Over amorphous materials of all sorts, they were 1% high and 2% for 50 bond lengths, and 1% high and 13% for 53 coordination numbers. No formation energy or thermal conductivity was compared.", "properties": {"density": {"bar": "met", "least_change_taken_as_resolved": "12%"}, "Young's modulus": {"bar": "missed, with an error in a change of 21% (23% among films), against a bar of 11% and 64% for predicting no change", "least_change_taken_as_resolved": "26%"}, "refractive index": {"bar": "missed, with an error in a change of 4.1% among films, against a bar of 3.5% and 19% for predicting no change", "least_change_taken_as_resolved": "7%"}, "dielectric constant κ": {"bar": "missed, with an error in a change of 37% (45% among films), against a bar of 15% and 90% for predicting no change", "least_change_taken_as_resolved": "57%"}, "Tauc gap": {"bar": "missed, with an error in a change of 23%, against a bar of 9% and 39% for predicting no change", "least_change_taken_as_resolved": "26%"}, "mean bond length": {"bar": "missed, with an error in a change of 2.7% among films, against a bar of 2% and 22% for predicting no change", "least_change_taken_as_resolved": "4%"}, "mean coordination number": {"bar": "missed, with an error in a change of 13% (15% among films), against a bar of 10% and 69% for predicting no change", "least_change_taken_as_resolved": "17%"}}}, "known_limit": "In the comparison with measurements, five of nine films with much La or Zr had a calculated κ of 1.6 to 1.8 times the measured one, though two of LaLuO₃ had a third too little. So a rise in κ that comes from adding either may not be real.", "atoms_in_the_cell": {"O": 68, "Ta": 16, "Zr": 14}, "density_g_per_cm3": 6.713, "youngs_modulus_gpa": 103.116, "mean_coordination": 6.0, "mean_bond_length_angstrom": 2.036, "formation_energy_ev_per_atom": -3.288, "static_dielectric_constant": 20.223, "refractive_index": 2.14, "tauc_gap_ev": 4.852, "bulk_modulus_gpa": 67.034, "shear_modulus_gpa": 41.458, "electronic_dielectric_constant": 4.403, "hse06_gap_between_levels_at_gamma_ev": 4.753, "failures": [], "structure_from_the_learned_potential": {"cubic_cell_side_angstrom": 11.073, "positions_angstrom": {"O": [[4.88, 7.989, 3.788], [9.446, 7.024, 8.913], [9.909, 3.448, 0.204], [2.635, 6.531, 3.401], [0.739, 1.887, 4.751], [9.743, 8.067, 3.127], [2.819, 6.246, 10.929], [3.983, 10.261, 7.582], [3.702, 1.104, 9.371], [6.196, 0.064, 9.152], [5.163, 5.955, 1.316], [8.136, 9.321, 4.728], [4.155, 7.747, 8.282], [10.926, 4.259, 7.766], [8.501, 6.393, 5.275], [0.884, 9.665, 0.118], [6.164, 10.422, 6.218], [9.544, 7.368, 0.582], [0.09, 6.596, 6.658], [5.829, 8.403, 10.896], [10.646, 1.702, 2.221], [2.643, 3.541, 2.924], [3.065, 0.61, 3.514], [10.018, 0.591, 10.736], [4.777, 5.295, 9.263], [0.001, 1.749, 7.228], [6.555, 3.847, 5.715], [5.301, 6.485, 6.152], [9.868, 3.556, 4.104], [8.995, 10.486, 1.969], [2.735, 7.916, 5.945], [5.748, 2.643, 8.468], [7.257, 1.478, 6.768], [3.586, 4.939, 4.944], [1.005, 2.133, 9.689], [4.39, 2.013, 5.869], [9.071, 10.879, 8.18], [0.538, 10.292, 3.249], [8.99, 3.666, 6.283], [4.799, 0.859, 0.95], [0.317, 4.703, 2.16], [8.204, 9.621, 10.495], [6.715, 7.952, 8.54], [7.246, 7.609, 2.132], [9.652, 0.387, 5.598], [0.935, 7.304, 1.324], [7.224, 1.276, 0.085], [10.439, 9.104, 6.504], [0.249, 5.049, 9.973], [1.106, 4.364, 5.424], [3.37, 8.569, 1.238], [6.367, 4.852, 3.382], [1.34, 7.593, 9.052], [3.114, 9.467, 9.871], [5.968, 3.689, 0.333], [6.346, 10.041, 2.325], [7.34, 0.943, 3.948], [8.826, 5.276, 2.337], [1.809, 0.854, 0.941], [0.989, 10.439, 8.51], [7.467, 5.827, 11.052], [1.571, 10.479, 6.091], [5.17, 2.351, 2.93], [0.116, 6.352, 3.946], [7.144, 5.29, 8.06], [7.878, 3.005, 2.078], [3.539, 3.256, 0.162], [8.88, 2.561, 8.99]], "Ta": [[9.853, 3.331, 2.075], [3.868, 6.922, 4.882], [7.746, 0.108, 5.516], [10.667, 3.272, 9.497], [8.395, 0.268, 9.935], [1.509, 0.259, 4.432], [8.07, 9.14, 2.867], [0.005, 6.289, 8.503], [10.821, 3.149, 5.958], [5.672, 6.467, 7.966], [10.438, 6.6, 2.031], [6.949, 4.85, 1.503], [4.19, 5.023, 11.0], [10.66, 10.84, 7.162], [1.66, 4.971, 3.718], [2.067, 8.118, 0.006]], "Zr": [[2.454, 9.021, 7.655], [5.207, 0.851, 7.251], [8.098, 4.641, 4.571], [10.085, 7.543, 5.244], [6.574, 1.124, 2.072], [5.173, 9.318, 9.239], [5.282, 8.248, 1.796], [3.281, 1.889, 1.92], [7.499, 3.351, 7.664], [4.923, 3.46, 4.635], [1.991, 0.352, 10.032], [10.937, 10.919, 1.417], [5.314, 1.908, 10.297], [8.054, 7.576, 10.314]]}}, "structure_relaxed_by_dft": {"cubic_cell_side_angstrom": 10.917, "positions_angstrom": {"O": [[4.966, 8.107, 3.624], [9.313, 6.831, 8.823], [9.723, 3.449, 0.106], [2.802, 6.41, 3.207], [0.658, 1.716, 4.779], [9.549, 8.049, 3.241], [2.738, 6.187, 10.817], [3.678, 10.225, 7.347], [3.815, 1.062, 9.23], [6.256, 0.238, 9.175], [5.111, 6.037, 1.191], [7.933, 8.809, 5.018], [4.166, 7.64, 8.02], [10.324, 4.162, 7.579], [8.517, 5.964, 5.289], [0.837, 9.605, 10.897], [6.075, 9.92, 6.882], [9.515, 7.33, 0.583], [0.291, 6.541, 6.6], [5.944, 8.506, 10.559], [10.583, 1.736, 2.104], [2.696, 3.456, 3.084], [2.996, 0.492, 3.505], [10.072, 0.939, 10.28], [4.718, 5.253, 9.08], [10.685, 1.697, 7.3], [6.29, 3.807, 5.591], [5.42, 6.466, 5.923], [9.924, 3.646, 4.003], [8.823, 10.437, 2.112], [2.819, 7.917, 5.696], [5.584, 2.699, 8.35], [6.756, 1.369, 6.446], [3.428, 5.029, 5.045], [1.263, 2.176, 9.35], [3.95, 2.054, 5.892], [8.609, 10.757, 7.835], [0.517, 10.108, 2.95], [8.658, 3.061, 5.886], [4.827, 0.912, 1.012], [0.409, 4.773, 2.089], [8.534, 9.691, 10.384], [6.757, 7.789, 8.332], [7.21, 7.62, 2.14], [9.48, 0.111, 5.439], [0.996, 7.422, 1.449], [7.287, 1.341, 0.269], [9.999, 8.781, 6.813], [0.457, 4.724, 9.654], [1.102, 4.243, 5.464], [3.359, 8.649, 1.14], [6.173, 4.942, 3.288], [1.31, 7.45, 8.983], [3.106, 9.304, 9.6], [5.972, 3.73, 0.369], [6.254, 9.949, 2.074], [7.113, 0.108, 4.077], [8.746, 5.291, 2.269], [1.828, 0.866, 0.873], [0.956, 10.285, 8.342], [7.363, 5.934, 10.852], [1.243, 10.039, 5.897], [5.172, 2.225, 3.09], [0.244, 6.376, 3.987], [7.146, 5.147, 7.874], [7.855, 3.02, 2.37], [3.544, 3.208, 0.226], [8.532, 2.379, 8.846]], "Ta": [[9.833, 3.398, 1.979], [3.988, 6.956, 4.681], [7.578, 10.631, 5.914], [10.53, 2.982, 9.257], [8.245, 0.479, 9.715], [1.38, 0.096, 4.288], [7.824, 9.148, 3.097], [0.003, 6.092, 8.388], [10.597, 3.049, 5.842], [5.703, 6.344, 7.756], [10.348, 6.662, 2.096], [6.881, 4.985, 1.479], [4.124, 4.987, 10.815], [10.432, 10.578, 7.065], [1.687, 4.99, 3.789], [2.033, 8.067, 10.889]], "Zr": [[2.34, 8.778, 7.507], [4.853, 0.986, 7.26], [7.904, 4.36, 4.371], [9.826, 7.394, 5.306], [6.601, 1.072, 2.241], [5.216, 9.244, 8.781], [5.252, 8.239, 1.572], [3.252, 1.818, 1.938], [7.314, 3.236, 7.429], [4.593, 3.419, 4.632], [2.023, 0.348, 9.823], [10.626, 10.813, 1.212], [5.382, 1.939, 10.26], [8.021, 7.678, 10.182]]}}, "run_times": ["melt and quench on the learned potential PET-MAD-S 1.6, 6 runs (98 to 102 atoms): 4,471 to 7,698 s each on 4 vCPUs (AMD EPYC, Intel Xeon).", "r²SCAN+rVV10 relaxation in VASP, 6 runs (98 to 102 atoms): 321 to 2,901 s each on 16 vCPUs (AMD EPYC, Intel Xeon).", "r²SCAN response to a field in VASP, 4 runs (98 atoms): 997 to 3,626 s each on 16 vCPUs (AMD EPYC, Intel Xeon).", "r²SCAN+rVV10 force constants in VASP, 4 runs (98 atoms): 465 to 738 s each on 16 vCPUs (AMD EPYC, Intel Xeon).", "r²SCAN+rVV10 elastic constants in VASP, 6 runs (98 to 102 atoms): 708 to 1,314 s each on 16 vCPUs (AMD EPYC, Intel Xeon).", "HSE06 levels in VASP, 4 runs (98 atoms): 183 to 275 s each on 16 vCPUs (AMD EPYC, Intel Xeon).", "r²SCAN optical spectrum in VASP, 4 runs (98 atoms): 472 to 1,232 s each on 16 vCPUs (AMD EPYC, Intel Xeon)."]}